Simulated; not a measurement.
{"formula": "Ca2IrIn8", "space_group": "P4/mmm", "property": "electric field gradients and quadrupole couplings", "method": {"name": "r²SCAN", "program": "dft", "known_error": "These runs use's own PAW data, which differ from the ground state's."}, "notes": ["The gradients are for atoms at rest. Vzz is the tensor's principal value of largest size. A coupling is the size of eQVzz/h, for the isotope's tabulated quadrupole moment Q (Stone, IAEA, INDC(NDS)-0833, 2021). A site's number counts its element's sites in the structure's order.", "Spin–orbit coupling is left out, which can move the gradients at and beside Ir and In. In our tests it moved some heavy elements' by next to nothing, and Bi's in Bi₂Se₃ by over half."], "caution": "Some of these results are doubtful; see the notes after them.", "structure": {"cell": {"a": 4.669, "c": 12.186}, "sites": [["Ca", "2g", 0, 0, 0.3062], ["Ir", "1a", 0, 0, 0], ["In", "2e", 0, 0.5, 0.5], ["In", "2h", 0.5, 0.5, 0.3056], ["In", "4i", 0, 0.5, 0.1218]], "relaxed_in": "r²SCAN", "starting_structure": "a calculated one from the Alexandria database"}, "values": {"sites": {"Ca": {"Vzz_1e21_V_per_m2": 0.18, "asymmetry": 0.0, "isotope": "43Ca", "quadrupole_coupling_size_MHz": 0.178, "highest_NQR_line_MHz": 0.038}, "Ir": {"Vzz_1e21_V_per_m2": 1.39, "asymmetry": 0.0, "Vzz_axis": "along c", "isotope": "191Ir", "quadrupole_coupling_size_MHz": 27.5, "highest_NQR_line_MHz": 13.7}, "In1": {"Vzz_1e21_V_per_m2": 6.04, "asymmetry": 0.46, "isotope": "115In", "quadrupole_coupling_size_MHz": 113, "highest_NQR_line_MHz": 18.5}, "In2": {"Vzz_1e21_V_per_m2": 5.02, "asymmetry": 0.0, "isotope": "115In", "quadrupole_coupling_size_MHz": 93.8, "highest_NQR_line_MHz": 15.6}, "In3": {"Vzz_1e21_V_per_m2": 20.1, "asymmetry": 0.57, "isotope": "115In", "quadrupole_coupling_size_MHz": 376, "highest_NQR_line_MHz": 61.0}}}, "ground_state": {"method": "r²SCAN", "program": "dft", "energy_above_hull_meV_per_atom": 14, "magnetic_order": "none"}, "notes_on_the_results": {"notes": ["By Löwdin's projections in the DFT code, Ir's d orbitals hold 8.24 electrons, and dxy + dx²−y² − (dxz + dyz)/2 − dz² is −0.02, with z along the axis of Vzz. These counts move charge from anions to cations, so they compare only between sites with like neighbours, and to about 0.03 electron. A positive imbalance makes Vzz more positive, but uneven p orbitals, which aren't counted, often outweigh it.", "The gradient at Ir is less sure than the known error says.", "At Ca, In1, In2 and In3, a coarser mesh of k-points may change the gradient by up to a quarter, or by 0.04 × 10²¹ V/m² where it is small."]}, "run_times": {"this_property": ["r²SCAN single point with electric field gradients (11 atoms, 726 k-points): 53 s on 4 vCPUs (Intel Xeon).", "r²SCAN single point with electric field gradients on a coarser k-mesh as a check (11 atoms, 324 k-points): 25 s on 4 vCPUs (Intel Xeon).", "r²SCAN single point (11 atoms, 324 k-points): 25 s on 4 vCPUs (AMD EPYC).", "Together these used 6.9 vCPU-minutes."]}}